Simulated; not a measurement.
{"formula": "NdZnAsO", "space_group": "P4/nmm", "property": "elastic stiffness", "method": {"name": "r²SCAN, from the stresses under strains of about 1% with the atoms relaxed, at 0 K", "program": "our DFT code", "known_error": "In our tests of r²SCAN on semiconductors and insulators without moments, the bulk modulus was typically 6% from the measured one (167 crystals), and the shear modulus 4%, mostly too high (57)."}, "notes": ["The constants are the independent ones, in Voigt's notation, with x along a and y in the plane of a and b.", "The first three moduli are a polycrystal's, as Hill's means of Reuss's and Voigt's bounds, and they give the sound speeds and the Debye temperature. The hydrostatic bulk modulus is a single crystal's, in the limit of zero pressure. The minimum conductivity is Cahill's estimate of what vibrations alone would carry in the same solid fully disordered, at high temperature, and isn't the crystal's.", "An elastically stable crystal can still have unstable vibrations.", "With 4f held in the core, any softening from those electrons' order or their response to a strain is left out. In our tests on 19 such crystals of trivalent lanthanides, eight of them elements, the bulk modulus was typically 4% from the measured one.", "The remaining notes are on the crystal's structure and ground state.", "Nd is calculated as trivalent, with its 4f electrons held in the core, so their moment and levels are left out. Its PAW file is pslibrary's, regenerated with an added f projector that was set by agreement with VASP.", "The gap in r²SCAN is typically 20 to 30% too narrow, by our tests."], "values": {"bulk_modulus_GPa": 78.6, "shear_modulus_GPa": 40.9, "young_modulus_GPa": 104, "poisson_ratio": 0.28, "elastically_stable": true, "elastic_constants_GPa": {"C11": 182, "C12": 38.7, "C13": 43.8, "C33": 108, "C44": 29.1, "C66": 42.9}, "density_g_per_cm3": 6.77, "hydrostatic_bulk_modulus_GPa": 76.6, "bulk_modulus_bounds_GPa": [76.6, 80.6], "shear_modulus_bounds_GPa": [38.4, 43.3], "universal_anisotropy_index": 0.69, "bulk_over_shear_modulus": 1.92, "young_moduli_along_x_y_z_GPa": [162, 162, 90.9], "linear_compressibilities_along_x_y_z_per_TPa": [3.21, 3.21, 6.64], "longitudinal_sound_speed_km_per_s": 4.44, "transverse_sound_speed_km_per_s": 2.46, "mean_sound_speed_km_per_s": 2.74, "debye_temperature_K": 309, "minimum_lattice_thermal_conductivity_W_per_m_K": 0.75}, "structure": {"origin_choice": 2, "cell": {"a": 4.038, "c": 9.046}, "sites": [["Nd", "2c", 0.25, 0.25, 0.3693], ["Zn", "2a", 0.75, 0.25, 0], ["As", "2c", 0.25, 0.25, 0.8274], ["O", "2b", 0.75, 0.25, 0.5]], "relaxed_in": "r²SCAN", "starting_structure": "a calculated one from the Materials Project"}, "ground_state": {"method": "r²SCAN", "program": "our DFT code", "energy_above_hull_meV_per_atom": 0, "magnetic_order_without_4f_moments": "none"}, "run_times": {"this_property": ["Our DFT code, r²SCAN relaxation in a fixed cell for the elastic constants, 2 runs (8 atoms, 128 k-points, 4 steps): 11 to 13 s each on 16 vCPUs (AMD EPYC).", "Our DFT code, r²SCAN relaxation in a fixed cell for the elastic constants, 3 runs (8 atoms, 128 k-points): from 14 s (2 steps) to 23 s (3 steps) on 4 vCPUs (AMD EPYC), summing to 58 s.", "Together these used 10 vCPU-minutes."]}}